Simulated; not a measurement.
{"formula": "TlFe(PO4)2", "space_group": "C2/m", "property": "band gap", "method": {"name": "HSE06, without phonons or spin–orbit coupling, but for the values that name the coupling", "program": "dft", "known_error": "In our tests on 44 magnetic insulators of 3d metals, HSE06 missed the measured gap, mostly an edge of absorption, by 0.7 eV on average, and was usually too wide."}, "notes": ["Whether the gap is direct is judged in the zone of the magnetic cell, which is twice as large as the crystal's primitive cell and folds its bands.", "Excitations within a partly filled d shell can absorb light far below this gap.", "That is with the moments along c, and is only an estimate, since a magnet's band edges may be other states in the two methods.", "The remaining notes are on the crystal's structure and ground state.", "r²SCAN+U can choose the wrong magnetic order, or give one to a crystal that really has none."], "structure": {"cell": {"a": 7.991, "b": 5.318, "c": 6.783, "beta": 91.23}, "sites": [["Tl", "2a", 0, 0, 0], ["Fe", "2c", 0, 0, 0.5], ["P", "4i", 0.3496, 0, 0.2661], ["O", "4i", 0.2333, 0, 0.4384], ["O", "4i", 0.263, 0, 0.0617], ["O", "8j", 0.0373, 0.2612, 0.7234]], "relaxed_in": "r²SCAN+U (U = 2.5 eV on Fe)", "starting_structure": "a calculated one, made by putting other elements into a structure from the Materials Project or the Crystallography Open Database and relaxing it with the learned potential PET-OMat"}, "values": {"band_gap_eV": 3.31, "gap_type": "indirect", "least_direct_gap_eV": 3.44, "band_gap_with_spin_orbit_eV": 3.32, "sizes_of_the_largest_moments_within_atomic_spheres_μB": {"Fe": 4.04}}, "ground_state": {"method": "r²SCAN+U", "program": "dft", "energy_above_hull_meV_per_atom": 0, "band_gap_eV": 2.24, "band_gap_with_spin_orbit_eV": 2.24, "magnetic_order": "antiferromagnetic"}, "notes_on_the_results": {"notes": ["The gap with spin–orbit coupling is HSE06's, plus the 0.01 eV that the coupling adds to the gap in r²SCAN+U on this structure."]}, "run_times": {"this_property": ["HSE06 single point with band energies (24 atoms, 30 k-points, bands at 10 k-points, spin-polarised): 94 s on 16 vCPUs (Intel Xeon)."]}}